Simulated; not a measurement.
{"formula": "La6In2Sb", "space_group": "P-62m", "property": "plasma frequency and Fermi velocity", "method": {"name": "r²SCAN", "program": "The DFT code and BoltzTraP2 26.3.1", "known_error": "In our tests on 28 metals, its plasma frequencies missed the measured ones by 13% in the median and were mostly too high, most of all in the magnets Fe and FeSn, at 1.7 and 2.6 times the measured."}, "notes": ["BoltzTraP2 interpolated the bands from 176 irreducible k-points. The sums over the Fermi surface are at 300 K, without spin–orbit coupling. The plasma frequency is Drude's, unscreened. All electrons are taken to have one mean free path λ, which isn't calculated. Correlations that make electrons heavier are left out.", "These are the figures of the magnetic order that is given, and can change much with that order.", "The remaining notes are on the crystal's structure and ground state.", "r²SCAN can give a metal moments that are too large, or that the real one lacks, and can choose the wrong order."], "structure": {"cell": {"a": 8.863, "c": 4.616}, "sites": [["La", "3f", 0.2662, 0, 0], ["La", "3g", 0.6022, 0, 0.5], ["In", "2c", "1/3", "2/3", 0], ["Sb", "1b", 0, 0, 0.5]], "relaxed_in": "r²SCAN", "starting_structure": "a calculated one from the Alexandria database"}, "values": {"plasma_frequency_eV": 1.65, "rms_fermi_velocity_1e5_m_per_s": 2.11, "resistivity_times_mean_free_path_1e-16_ohm_m2": 41.1, "lowest_plasma_frequency_eV": 1.14, "highest_plasma_frequency_eV": 2.36, "resistivity_times_mean_free_path_along_best_axis_1e-16_ohm_m2": 20.6, "resistivity_times_mean_free_path_along_worst_axis_1e-16_ohm_m2": 81.8, "spin_polarisation_of_current_percent": 84}, "ground_state": {"method": "r²SCAN", "program": "dft", "energy_above_hull_meV_per_atom": 30, "magnetic_order": "ferromagnetic"}, "notes_on_the_results": {"notes": ["The plasma frequency is 1.14 eV in the ab plane and 2.36 along c, with a root mean square of 1.65.", "The resistivity times λ is 81.8 × 10⁻¹⁶ Ω m² in the ab plane and 20.6 along c, with a harmonic mean of 41.1.", "The mean plasma frequency is 1.59 eV for the majority spin and 0.46 eV for the minority spin, which add in squares. In these sums the two spins have 0.74 and 0.08 states per eV and atom, with root-mean-square velocities of 2.13 and 1.93 × 10⁵ m/s. With one relaxation time, the current's spin polarisation is 84%, in favour of the majority spin."]}, "run_times": {"this_property": ["r²SCAN single point with band energies, 5 runs (9 atoms, 396 k-points, spin-polarised): from 25 s (bands at 36 k-points) to 1.7 min (bands at 320 k-points) on 16 vCPUs (AMD EPYC), summing to 4.8 min.", "BoltzTraP2, band interpolation and Boltzmann transport, 3 runs (9 atoms, 15 bands): from 3 s (80 irreducible k-points) to 4 s (36 irreducible k-points) on 4 vCPUs (AMD EPYC), summing to 10 s.", "Together these used 78 vCPU-minutes."]}}